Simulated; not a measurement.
{"step": "Si2H6* → SiH3SiH2* + H*", "covered_by": "O*, 6 in the cell, or 5.9 a nm²", "face": "Ru(0001)", "about": "Part of a network of reactions for the thermal atomic layer deposition of Ru on itself. The slab was cut from the crystal at rev-vdW-DF2's lattice (a = 2.711, c = 4.276 Å), and is 6.4 Å thick, with its lowest 50% of atoms held. In rev-vdW-DF2's tests of this slab with Cl, CO and an adatom, a finer k-mesh than the energies' moved an energy of adsorption by up to 0.01 eV (0.5%), a wider cell (where the site was the same) by 0.01 eV (0.6%), and more held layers by 0.07 eV (3.3%), where the percentages are of those energies' mean size.", "method": "Plane-wave PAW DFT in our DFT code. rev-vdW-DF2 made the structures and vibrations, from starts that learned potentials proposed, and r²SCAN+rVV10, optB88-vdW and RPBE are single points on those structures. optB88-vdW is close kin to rev-vdW-DF2, so their agreement shows little. RPBE has no dispersion, so it binds large fragments too weakly, to the slab and to each other. A star marks what is adsorbed. Energies are electronic, with no zero-point energy unless they say so. PET-MAD ran with D3 dispersion. The slab is Ru64, with its lowest 32 atoms held, in a cell of 1.02 nm² by 22.5 Å, with a dipole correction. Its k-mesh is 2×2 shifted for structures and 3×3 shifted for energies, which are extrapolated from a Gaussian smearing of 0.2 eV. Each energy had a search for lower electronic states. rev-vdW-DF2's also tested for a magnet, and the other methods have spin only where it found one. In a bond or a structure the slab's atoms are marked (s) and the layer's (l), and z is from the slab's highest atom under the layer alone. Atoms count as bonded within 1.22 times the sum of their covalent radii plus 0.1 Å, and hollows of different stacking aren't told apart. Wavenumbers are with the slab held still, so by the reduced mass the stretch of a bond to one of its atoms is too low, by up to about half where that atom is much the lighter. The layer is held still too, so the stretch of a heavy atom's bond to one of its light atoms can be several times too low. The layer's copies are spectators, and whatever the equation names is added to them. Every structure has that same count, which stay whole on the slab but are arranged anew, and its energy is taken against the layer alone, as its own search arranged it, which needn't be the lowest way. What is added can squeeze the spectators into the rest of a small cell, which can cost more than on a wide face at this coverage. Only a metal atom that is added, bare or in a complex, may bond to spectators, and not if one of its ligands is their like. Any other bond to one counts as another species, and so as another step. Whether such a layer would form, or last at a process's temperature, isn't tested here. Each reactant and product is at its lowest found, in a cell of its own with the whole layer. But Si2H6* was sought by landing the free molecule, so a lower form may lie behind a barrier. A path may pass through such a form, and the values still count from the given one.", "the_layer_alone_in_rev-vdW-DF2": {"copies_by_their_bonds": {"O to 3 Ru": 6}}, "search": "The learned potential PET-MAD began 18 scans and 40 guesses with the bonds half made, tried tops in 32 further arrangements of the spectators, and refined the lowest. DFT tried 2 of its lowest paths, and a lower one may exist. Moves between sites, of the spectators too, are taken to be faster than the step.", "known_errors": ["Against 15 barriers of small molecules on Ru, Rh, Ir and NiAl, derived from measurements (three are those of functionals that match molecular beams, one of them RPBE), the mean absolute error was 0.41 eV (46% of the mean size) in rev-vdW-DF2, 0.50 (55%) in r²SCAN+rVV10, 0.35 (39%) in optB88-vdW and 0.16 (18%) in RPBE. On average rev-vdW-DF2 put the 7 from the gas 0.56 eV (77%) too low, the 5 splittings on the surface 0.29 eV (31%) too low and the 3 recombinations 0.28 eV (22%) too high. In rev-vdW-DF2, 29 differences between them of over 0.2 eV (0.87 on average) were 58% off, and 86% had the right sign. So rev-vdW-DF2 missed our pass mark (0.2 eV and 25%, with differences under 50% off and 85% right in sign). RPBE met it. Trends between faces are barely tested. No measured case had a halogen, a precursor or a large ligand, or was on Mo or a silicide.", "That check is of clean faces. Among spectators only two values were checked, water's binding among O on Ru and CO's barrier to burning among O on Rh (with 0.44 of a layer, against the measured 0.5), and the mean absolute error was 0.18 eV (20% of the mean size) in rev-vdW-DF2, 0.33 (37%) in r²SCAN+rVV10, 0.18 (21%) in optB88-vdW and 0.27 (30%) in RPBE. These are too few for a pass.", "A lower arrangement may exist. A fragment that is no step's reactant has seldom had such a start.", "Of 161 random states and tops on covered faces, a search twice as long from another seed found one lower by over 0.1 eV for 29 (18%), by 1.12 eV at most, and only a higher one for 25. It found one for 1 of the 2 that had none.", "In 14 random cases with no spin in the narrower cells, VASP's r²SCAN+rVV10 gave the saddles' heights over their two ends within 0.008 eV of this program's on average (1.0% of their mean size), and 0.04 eV at worst."], "outcome": "The top is a saddle that was converged on DFT's forces, with a negative curvature along its mode. DFT relaxations from its two sides gave the structures before and after it. Those could stop at 0.05 eV/Å, so either may be a shelf and no true minimum.", "top_above_the_reactants_eV": {"covered": {"rev-vdW-DF2": 0.04, "r²SCAN+rVV10": 0.06, "optB88-vdW": 0.05, "RPBE": 0.05, "range": "0.02 eV, of values near zero (0.02 eV without RPBE)"}}, "top_above_the_free_molecule_eV": {"covered": {"rev-vdW-DF2": -3.93, "r²SCAN+rVV10": -4.56, "optB88-vdW": -3.44, "RPBE": -2.47, "range": "2.09 eV, 58% of their mean size (1.12 eV without RPBE)", "signs": "agree"}}, "top_above_the_products_eV": {"covered": {"rev-vdW-DF2": 0.03, "r²SCAN+rVV10": 0.03, "optB88-vdW": 0.02, "RPBE": 0.04, "range": "0.02 eV, of values near zero (0.01 eV without RPBE)"}}, "reaction_energy_eV": {"covered": {"rev-vdW-DF2": 0.0, "r²SCAN+rVV10": 0.03, "optB88-vdW": 0.03, "RPBE": 0.01, "range": "0.03 eV, of values near zero (0.03 eV without RPBE)", "signs": "too near zero to tell"}}, "entrance": "PET-MAD pressed the molecule through the layer onto the slab and lifted it off in several ways, and DFT relaxed only the highest point of the lowest one or two, with the height of its centre held and springs that keep its bonds from stretching far, which can raise it. A point whose layer then moved by over 0.8 Å is passed over, so the easiest way in may be lower. It lay 2.2 Å from the slab, and at -0.55 eV against the free molecule in rev-vdW-DF2. So no clear barrier over the gas was seen, but the potential may hide one further in.", "rates": {"about": "By transition-state theory, at kT/h over the highest in free energy of the top and the two sides, with no tunnelling, diffusion or count of equivalent paths. Where two fragments meet, a constant is per site, and is to be multiplied by both coverages. The adsorbate's atoms vibrate harmonically on a rigid slab, with imaginary modes and those under 50 cm⁻¹ raised to that, which understates the entropy of what is loosely bound. They leave out the layer's own vibrations and the entropy of its arrangements.", "°C": [200, 300, 400], "forward": {"rev-vdW-DF2_zero_point_change_to_the_top_eV": -0.04, "rev-vdW-DF2_prefactor_over_the_top_at_300_°C_per_s": "9.3e+12", "log10_rate_constant_per_s": {"rev-vdW-DF2": [13.0, 13.0, 13.0], "r²SCAN+rVV10": [12.7, 12.8, 12.9], "optB88-vdW": [12.9, 12.9, 13.0], "RPBE": [12.8, 12.9, 12.9], "range": [0.3, 0.2, 0.1], "range_without_RPBE": [0.3, 0.2, 0.1]}}, "backward": {"rev-vdW-DF2_zero_point_change_to_the_top_eV": 0.0, "rev-vdW-DF2_prefactor_over_the_top_at_300_°C_per_s": "1.0e+13", "log10_rate_constant_per_s": {"rev-vdW-DF2": [12.6, 12.7, 12.8], "r²SCAN+rVV10": [12.6, 12.7, 12.8], "optB88-vdW": [12.8, 12.9, 12.9], "RPBE": [12.5, 12.7, 12.7], "range": [0.3, 0.2, 0.2], "range_without_RPBE": [0.2, 0.2, 0.1]}}, "from_the_gas": {"about": "Of an ideal gas that is trapped at every collision, and then either leaves or takes this step, on 15 sites a nm². It assumes a free way to where the path begins, which may be a ready hole in the layer, so the real chance may be orders of magnitude lower.", "collisions_per_site_and_s_at_10_Pa": [10000.0, 9300.0, 8600.0], "log10_chance_per_collision_if_the_way_in_is_free": {"rev-vdW-DF2": [0.0, 0.0, 0.0], "r²SCAN+rVV10": [0.0, 0.0, 0.0], "optB88-vdW": [0.0, 0.0, 0.0], "RPBE": [0.0, 0.0, 0.0], "range": [0.0, 0.0, 0.0], "range_without_RPBE": [0.0, 0.0, 0.0]}}}, "in_rev-vdW-DF2": {"apart": {"Si2H6*": "Si to 3 Ru (×2); H to 1 Ru (×4)", "H*": "H to 3 Ru", "SiH3SiH2*": "Si to 3 Ru (×2); H to 1 Ru (×3)"}, "along_the_path": {"before": {"eV_against_the_top_on_the_structures_mesh": -0.04, "parting_Si1–H4_Å": 1.8, "bonded": "Si to 3 Ru (×2); H to 1 Ru (×4)"}, "top": {"eV_against_the_top_on_the_structures_mesh": 0.0, "parting_Si1–H4_Å": 2.25, "bonded": "Si to 3 Ru (×2); H to 1 Ru (×4)"}, "after": {"eV_against_the_top_on_the_structures_mesh": -0.09, "parting_Si1–H4_Å": 2.91, "bonded": "Si to 3 Ru (×2); H to 1 Ru (×3); H to 3 Ru"}}, "at_the_top": {"bonds_to_the_slab_Å": {"Si1–Ru(s)": [2.31, 2.38, 2.44], "H2–Ru(s)": [1.73], "H4–Ru(s)": [1.66], "Si5–Ru(s)": [2.36, 2.38, 2.43], "H6–Ru(s)": [1.72], "H8–Ru(s)": [1.71]}, "own_bonds_Å": {"Si1–H2": 1.77, "Si1–H3": 1.49, "Si1–Si5": 2.89, "Si5–H6": 1.78, "Si5–H7": 1.49, "Si5–H8": 1.76}, "bader_charge_e": 0.56, "bader_charges_e": {"Si1": 1.45, "H2": -0.39, "H3": -0.6, "H4": -0.14, "Si5": 1.57, "H6": -0.37, "H7": -0.6, "H8": -0.36}, "work_function_eV": {"the_layer_alone": 5.8, "with_it": 5.21}, "wavenumbers_cm-1": "341i 177 187 218 271 353 381 414 461 482 529 549 561 579 583 863 923 929 1606 1645 1659 1798 2146 2156", "to_the_nearest_spectators_Å": ["H4–O(l) 2.83", "H4–O(l) 2.94", "H2–O(l) 3.04"], "structure_Å": "Si1 0.00 0.00 1.71; H2 -0.11 -1.76 1.65; H3 0.09 0.06 3.19; H4 1.94 1.09 1.36; Si5 -2.89 -0.02 1.72; H6 -2.94 -1.80 1.66; H7 -2.90 0.00 3.21; H8 -4.46 0.77 1.59; Ru(s) -0.13 -1.67 -0.07; Ru(s) -1.48 0.71 -0.03; Ru(s) 1.25 0.73 -0.10; Ru(s) -2.87 -1.69 -0.05; Ru(s) -4.22 0.74 -0.11; O(l) 4.03 -0.81 1.14; O(l) 1.23 3.93 1.15; O(l) 2.57 -3.15 1.24"}}, "doubts": ["Some of these results are doubtful; see the notes after them."], "notes_on_the_results": {"doubts": ["On PET-MAD 46 of 56 starts of Si2H6* broke up, so it may split where it reaches the slab, as most of those starts put it in a ready hole in the layer. Its state is only the lowest that stayed whole.", "In rev-vdW-DF2 1 of 2 starts of SiH3SiH2* on the clean face didn't stay as they were. The lowest of those became SiH2SiH2* + H*, 0.40 eV below the given state, which may be short-lived."]}, "run_times": ["a search for a fragment's layers with the learned potential PET-MAD (82 atoms): 707 s on 16 vCPUs (AMD EPYC).", "anneals by molecular dynamics, and relaxations with a learned potential, and not DFT (70 atoms): 83 s on one shared H100.", "relaxations with a learned potential, and not DFT (70 atoms): 1 s on one shared H100.", "rev-vdW-DF2 relaxation of a slab in our DFT code, 4 runs (70 atoms): 28 to 40 s each on 16 vCPUs (AMD EPYC).", "rev-vdW-DF2 single point on a slab in our DFT code, with a search for lower electronic states, 3 runs (70 to 78 atoms): 16 to 325 s each on 16 vCPUs (AMD EPYC).", "a search for a fragment's poses with the learned potential PET-MAD (72 atoms): 152 s on 16 vCPUs (AMD EPYC).", "a search for a fragment's poses among spectators with the learned potential PET-MAD (78 atoms): 418 s on 16 vCPUs (AMD EPYC).", "a search for a step's saddles with the learned potential PET-MAD (78 atoms): 623 s on 16 vCPUs (AMD EPYC).", "rev-vdW-DF2 search for a saddle and its ends in our DFT code, with the learned potential PET-MAD choosing the steps (78 atoms): 269 s on 16 vCPUs (AMD EPYC).", "r²SCAN+rVV10 single point on a slab in our DFT code, with a search for lower electronic states, 2 runs (70 to 78 atoms): 106 to 114 s each on 16 vCPUs (AMD EPYC).", "optB88-vdW single point on a slab in our DFT code, with a search for lower electronic states, 2 runs (70 to 78 atoms): 37 to 38 s each on 16 vCPUs (AMD EPYC).", "RPBE single point on a slab in our DFT code, with a search for lower electronic states, 2 runs (70 to 78 atoms): 28 to 30 s each on 16 vCPUs (AMD EPYC).", "rev-vdW-DF2 force constants of an adsorbate by finite differences in our DFT code, 2 runs (78 atoms): 204 to 226 s each on 16 vCPUs (AMD EPYC)."]}